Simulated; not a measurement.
{"formula": "Ca2MgAl", "space_group": "P4/mmm", "property": "plasma frequency and Fermi velocity", "method": {"name": "r²SCAN", "program": "The DFT code and BoltzTraP2 26.3.1", "known_error": "In our tests on 28 metals, its plasma frequencies missed the measured ones by 13% in the median and were mostly too high, most of all in the magnets Fe and FeSn, at 1.7 and 2.6 times the measured."}, "notes": ["BoltzTraP2 interpolated the bands from 175 irreducible k-points. The sums over the Fermi surface are at 300 K, without spin–orbit coupling. The plasma frequency is Drude's, unscreened. All electrons are taken to have one mean free path λ, which isn't calculated. Correlations that make electrons heavier are left out."], "values": {"plasma_frequency_eV": 4.62, "rms_fermi_velocity_1e5_m_per_s": 6.42, "resistivity_times_mean_free_path_1e-16_ohm_m2": 16.4, "lowest_plasma_frequency_eV": 4.44, "highest_plasma_frequency_eV": 4.7, "resistivity_times_mean_free_path_along_best_axis_1e-16_ohm_m2": 15.6, "resistivity_times_mean_free_path_along_worst_axis_1e-16_ohm_m2": 18.2}, "structure": {"cell": {"a": 3.8, "c": 7.817}, "sites": [["Ca", "2g", 0, 0, 0.2691], ["Mg", "1c", 0.5, 0.5, 0], ["Al", "1d", 0.5, 0.5, 0.5]], "relaxed_in": "r²SCAN", "starting_structure": "a calculated one from the Alexandria database"}, "ground_state": {"method": "r²SCAN", "program": "dft", "energy_above_hull_meV_per_atom": 51, "magnetic_order": "none"}, "notes_on_the_results": {"notes": ["The plasma frequency is 4.70 eV in the ab plane and 4.44 along c, with a root mean square of 4.62. On their own k-mesh, these sums have 0.56 states per eV and atom at the Fermi level.", "The resistivity times λ is 15.6 × 10⁻¹⁶ Ω m² in the ab plane and 18.2 along c, with a harmonic mean of 16.4.", "The remaining notes are on the crystal's structure and ground state.", "Another structure of this formula, one built by analogy with a form of Ca₂MgIn, in space group Fm-3m, lies 15 meV per atom below the crystal."]}, "run_times": {"this_property": ["r²SCAN single point with band energies, 3 runs (4 atoms, 384 k-points): from 7 s (bands at 75 k-points) to 11 s (bands at 320 k-points) on 4 vCPUs (AMD EPYC), summing to 26 s.", "BoltzTraP2, band interpolation and Boltzmann transport, 2 runs (4 atoms, 4 bands): 9 s (75 irreducible k-points) and 10 s (175 irreducible k-points) on 4 vCPUs (AMD EPYC).", "Together these used 3.0 vCPU-minutes."]}}